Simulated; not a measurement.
{"property": "capture of carriers at a defect's level", "host": "Hf₀.₅Zr₀.₅O₂ in hafnia's polar orthorhombic form, with Hf and Zr in alternate (001) planes", "formula": "HfZrO4", "space_group": "Pc", "defect": "F on a site of O next to N on a site of O", "symbol": "F_O–N_O", "level": "(-1/-2)", "lies_on": "site 1 of O's 4 kinds (1 Hf and 2 Zr at a mean 2.11 Å in the crystal) and site 4 of O's 4 kinds (2 Hf and 2 Zr at a mean 2.19 Å in the crystal)", "method": "Every value is calculated by DFT, and not measured, in our plane-wave PAW DFT code. Each is under its method's name: the screened hybrid HSE06; DD-r²SCAN, which is r²SCAN with a share of 1/ε∞ = 0.205 of unscreened exact exchange; the middle-range hybrid HISS; or plain r²SCAN, whose gap is too narrow. The cell has 144 sites, on r²SCAN's lattice, with one mean-value k-point and smooth cutoffs centred on 510 eV (HSE06 and HISS) and 570 eV (DD-r²SCAN and r²SCAN). Each charge's start came from a search of many sites, shapes and spins in r²SCAN and HSE06, on an earlier build. HSE06 relaxed those starts. To find two states that a downhill path joins, one charge's structure is then given the other charge and relaxed. Each method relaxed both states at those spins, and followed each along the line through the minima, with closed shells kept unpolarised. Lower electronic states were searched for at both minima's structures, and not at the other points. The points take a looser SCF tolerance than the default, which moved a test's energy by under 0.2 meV. Where the carrier leaves its orbital on the defect, the difference of the two curves is extended as a straight line. Levels have Kumagai and Oba's correction (Phys. Rev. B 89, 195205), and count from that method's own band edges. The ions beyond the cell are added, as a second vibration that a point charge displaces, to the relaxation energies, Huang–Rhys factors, light, barriers and cross-sections. Cross-sections follow Alkauskas, Yan and Van de Walle (Phys. Rev. B 90, 075202), on each method's anharmonic curves. All take HSE06's electron–phonon coupling with the bands within 26 meV of the edge, uncorrected for the cell's charge, and a point charge's Sommerfeld factor at HSE06's harmonic mean mass. That analysis is by our own code. There is no spin–orbit coupling, dispersion term, vibrational entropy or narrowing of the gap by vibrations.", "lab_check": {"result": "This kind missed most of the marks that were set before it was compared with measurements. Only its levels passed. The figures are HSE06's, mostly for Si, Ge and GaN, and no gate oxide or silicon nitride was checked.", "levels": "Passed in HSE06 and DD-r²SCAN, and missed in the other two. 55 of 57 were found, and missed by 0.13 eV on average (10% of the gap), and by up to 0.67. DD-r²SCAN's missed by 0.13, HISS's by 0.18 and r²SCAN's by 0.28. Differences within a host missed by 0.14 eV, which is 90% of their mean size, though those over 0.2 eV had the right sign in 93% of pairs. The only three in oxides (Ga₂O₃ and ZnO) were all about 0.4 eV too shallow (34 to 71% of their depth). HSE06's gaps of GaN and AlN are 8% too narrow, and the other hybrids' 5 to 16% too wide. Oxides' gaps may be further off.", "relaxation_energies": "Missed. 20 were too large by 0.17 eV on average (53% of the measured mean), as an offset and not a factor, and the other hybrids' were larger still. In GaN about 0.07 eV of that comes from how the measured ones are defined. Changes within a host were good to 28%, and those over 0.1 eV had the right sign in 96% of pairs. Ten phonon energies were 37% too low, largely as they leave out the ions beyond the cell.", "light": "Missed. All 16 energies were too low, by 0.45 eV on average (17%; DD-r²SCAN's missed by 12% and HISS's by 11%) and by up to 1.3 in ZnO, though changes over 0.2 eV within a host all had the right sign. Ten widths in GaN were within 11% on average, but their order was unreliable.", "cross_sections": "Missed badly. 30 of 44 got a value. The 16 that release under three times their relaxation energy were off by a median factor of 10, and by up to 10⁵. The other 14 were off by a median factor of about 6,000, and by up to 10¹⁰ or more, nearly all too low, as were all 7 at attractive centres.", "barriers": "Missed. The cross-sections' own had a value for only 11, which missed by 0.02 eV on average, or as much as their size. Of the 16 classical barriers on the curves, 8 were under 0.1 eV, and the rest were 0.12 to 2.3 eV. So a high barrier or a small cross-section here doesn't show that the real capture is slow."}, "known_error": "A random sample, of 69 levels of 25 defects, was repeated in HSE06 in a cell about twice as large, at one k-point. In gaps over 2 eV the levels moved by 0.3% of the gap on average, the relaxation energies by 1.5% of their mean and the barriers by 5% of theirs. In narrower gaps those were 1.3%, 7% and 27%, the last mostly in a few cases. Cross-sections typically moved under twofold, but at worst by over 10⁵ (in Ge). By the later, fuller set of those repeats, about one in nine distances between the minima, and one in seven Huang–Rhys factors, moved by 10% or more. Searching 26 crossings in all coordinates changed their barriers by about 20% of their mean, and lowered 5 by over 0.1 eV. In a small cell, VASP's HSE06 repeated 172 sums of the two relaxation energies to 0.3% of their mean in the wider gaps, and to 0.5% in the narrower. In one more it ended in another electronic state, and was 55% higher. A barrier that rests on an extended curve is rough. Searching 61 defects again, with three times the random moves, found a lower state at 7 of their 183 stable charges (4%).", "definitions": "Q is the mass-weighted distance along the straight line from the higher charge's minimum (x = 0) to the lower's (x = 1). A charge's relaxation energy is its energy at the other's structure above its own minimum. Its phonon energy is from the cell's curvature along Q about that minimum, and its Huang–Rhys factor counts the phonons in its relaxation. A barrier on the curves is the least classical energy at which the two states meet, with the carrier at its band's edge. Tunnelling or a crossing off the line can make a real activation energy far lower, and a repulsive centre's field adds to it. Marcus's is (released − λ)²/4λ, for the mean relaxation energy λ, where the two are within twofold. A capture is inverted if it releases more than the final charge's relaxation energy. Light's energies are vertical ones, between the level and that band's edge. They're given where they lie in the gap and both charges keep the carrier on the defect, and don't show that it glows. A width is at half height, for a Gaussian. It takes one vibration along the line for all those in the cell, and so is narrower than they would give wherever soft and stiff ones both take part. A cross-section is for direct capture by many phonons alone, into one final structure, and is the coefficient over √(3kT/m), with the density-of-states mass. It leaves out capture through excited or hydrogen-like states, other vibrations, Auger capture and light, so a real one can be far larger. The carrier is taken to be in its band, though many oxides trap holes by themselves. A host's atom between the sites, with an empty site beside it, has sometimes just swung aside by about 1 Å, with its bonds whole. A small v is a vacancy.", "notes_with_values_in_HSE06_unless_they_name_another_method": ["In this host HSE06 traps a hole with no defect, about 0.35 eV from its band's edge. So a defect binds one only by as much as its level is deeper than that.", "Some of these results are doubtful; see the notes after them."], "band_gap_eV": {"HSE06": 5.62, "DD-r²SCAN": 6.33, "HISS": 6.49, "r²SCAN": 4.47}, "level_above_valence_band_eV": {"HSE06": 5.29, "DD-r²SCAN": 5.73, "HISS": 6.11, "r²SCAN": 4.49}, "distance_between_the_minima_u½Å": {"HSE06": 4.87, "DD-r²SCAN": 4.91, "HISS": 6.09, "r²SCAN": 5.08}, "longest_move_of_an_atom_Å": {"HSE06": 0.5, "DD-r²SCAN": 0.5, "HISS": 0.64, "r²SCAN": 0.55}, "part_of_each_relaxation_energy_from_ions_beyond_the_cell_eV": 0.29, "states": [{"charge": -1, "net_spin_μB": 1, "structure_in_HSE06": "One F lies on a 3-fold site of O, with 2 Zr at 2.22 to 2.28 Å, 1 Hf at 2.24 Å, 6 O at 2.47 to 2.82 Å and 1 N at 2.80 Å. One N lies on a 4-fold site of O, with 2 Hf at 2.08 to 2.18 Å, 2 Zr at 2.12 to 2.14 Å and 2 O at 2.59 to 2.67 Å. Those two atoms are 2.80 Å apart.", "relaxation_energy_eV": {"HSE06": 1.24, "DD-r²SCAN": 1.27, "HISS": 1.38, "r²SCAN": 1.15}, "phonon_energy_meV": {"HSE06": 22, "DD-r²SCAN": 22, "HISS": 28, "r²SCAN": 20}, "Huang_Rhys_factor": {"HSE06": 47.0, "DD-r²SCAN": 49.0, "HISS": 43.0, "r²SCAN": 48.0}}, {"charge": -2, "net_spin_μB": 0, "structure_in_HSE06": "One F lies on a 3-fold site of O, with 2 Zr at 2.23 to 2.29 Å, 1 Hf at 2.25 Å, 6 O at 2.49 to 2.82 Å and 1 N at 2.83 Å. One N lies on a 4-fold site of O, with 2 Zr at 2.12 to 2.13 Å, 2 Hf at 2.12 to 2.15 Å and 3 O at 2.60 to 2.69 Å. Those two atoms are 2.83 Å apart. Of the host's other atoms, these have drawn together: Hf–O from 3.28 to 2.39 Å.", "relaxation_is_a_rough_one_from_an_extended_curve_in": "HISS and r²SCAN", "relaxation_energy_eV": {"HSE06": 0.85, "DD-r²SCAN": 0.91, "HISS": 1.51, "r²SCAN": 1.16}, "phonon_energy_meV": {"HSE06": 25, "DD-r²SCAN": 25, "HISS": 31, "r²SCAN": 24}, "Huang_Rhys_factor": {"HSE06": 26.0, "DD-r²SCAN": 28.0, "HISS": 43.0, "r²SCAN": 39.0}}], "electron_capture": {"reaction": "F_O–N_O(-1) + e⁻ → F_O–N_O(-2)", "centre": "repulsive", "energy_released_eV": {"HSE06": 0.33, "DD-r²SCAN": 0.6, "HISS": 0.39, "r²SCAN": -0.02}, "barrier_rests_on_an_extended_curve_in": "HSE06 and r²SCAN", "barrier_on_the_curves_eV": {"DD-r²SCAN": 0.07}, "Marcus's_barrier_eV": {"HSE06": 0.12, "DD-r²SCAN": 0.06, "HISS": 0.19, "r²SCAN": 0.3}, "absorbed_light_that_frees_the_carrier_eV": {"HSE06": 1.57, "DD-r²SCAN": 1.87, "HISS": 1.77, "r²SCAN": 1.13}, "direct_multiphonon_cross_section_at_300_K_cm²": {"HSE06": 1.5e-19, "DD-r²SCAN": 3.2e-17, "HISS": 2.1e-23, "r²SCAN": 2.1e-22}, "its_range_among_the_hybrids_in_decades": 6.2, "in_HSE06": {"coupling_eV_per_u½Å": 0.011, "coupling_taken_at": "F_O–N_O(-2)", "Sommerfeld_factor_at_300_K": 0.015, "coefficient_at_300_K_cm³_per_s": 1.3e-12, "cross_section_cm²": {"150 K": 6.9e-22, "450 K": 1.4e-18}, "its_activation_energy_near_300_K_eV": 0.16}}, "hole_capture": {"reaction": "F_O–N_O(-2) + h⁺ → F_O–N_O(-1)", "centre": "attractive", "energy_released_eV": {"HSE06": 5.29, "DD-r²SCAN": 5.73, "HISS": 6.11, "r²SCAN": 4.49}, "barrier_on_the_curves_eV": {"HSE06": "over 2.5", "DD-r²SCAN": "over 2.5", "HISS": "over 2.5", "r²SCAN": "over 2.5"}, "Marcus's_barrier_eV": {"HSE06": "over 2.5", "DD-r²SCAN": "over 2.5", "HISS": "over 2.5", "r²SCAN": 2.4}, "emitted_light_eV": {"HSE06": 4.04, "DD-r²SCAN": 4.46, "HISS": 4.73, "r²SCAN": 3.33}, "its_width_at_0_K_eV": {"HSE06": 0.46, "DD-r²SCAN": 0.47, "HISS": 0.48, "r²SCAN": 0.45}, "doubts_on_the_cross_section": "In HSE06 the capture releases over three times its relaxation energy, where one vibration gives far too little, and other routes usually take over. The coupling along the line is very weak, as it is where symmetry forbids it, so other vibrations, or a band just past the edge, may carry the capture. An attractive centre often captures much faster through its hydrogen-like states.", "direct_multiphonon_cross_section_at_300_K_cm²": {"HSE06": "under 1e-24", "DD-r²SCAN": "under 1e-24", "HISS": "under 1e-24", "r²SCAN": "under 1e-24"}, "in_HSE06": {"coupling_eV_per_u½Å": 0.0009, "coupling_taken_at": "F_O–N_O(-2)", "Sommerfeld_factor_at_300_K": 18.0}}, "agreement_between_methods": {"the_level_lies": {"in the gap's upper half": "HSE06, DD-r²SCAN and HISS", "outside the gap": "r²SCAN"}, "the_lower_barrier_on_the_curves_is": {"the electron's": "HSE06, DD-r²SCAN, HISS and r²SCAN"}, "the_electron's_capture_is": {"not inverted": "HSE06, DD-r²SCAN, HISS and r²SCAN"}, "the_hole's_capture_is": {"inverted": "HSE06, DD-r²SCAN, HISS and r²SCAN"}, "range_of_λ_among_the_hybrids_as_percent_of_its_mean": 34}, "atoms_in_HSE06": {"orbital_that_takes_the_carrier": "By Löwdin's projections at x = 0.4 and one k-point, which can make like atoms differ, it has 26% on Zr1 (mostly d), 21% on Zr2 (mostly d) and 18% on Hf4 (mostly d), and 9% on the half of the atoms that is furthest from the defect.", "bonds_and_near_distances_that_change_most_Å_from_-1_to_-2": ["Hf5–O4 3.047 → 2.393", "Zr4–O10 2.308 → 2.554", "Zr1–O7 2.403 → 2.580", "Zr4–O12 2.130 → 2.299", "Hf5–O8 2.159 → 2.274", "Hf5–O11 2.258 → 2.334"], "columns": "atom | place at x = 0, in Å from the defect's middle | move to x = 1, in Å | moments at x = 0 and 1, in μB | Bader charges likewise", "nearest_atoms": ["F1 | -0.34 -1.33 0.29 | -0.01 0.04 0.01 | 0.01 0.00 | -0.83 -0.83", "N1 | 0.34 1.33 -0.29 | -0.02 0.06 -0.01 | 0.02 0.00 | -1.77 -1.78", "Hf1 | 1.74 0.42 -1.53 | 0.00 0.01 0.00 | 0.02 0.00 | 2.72 2.73", "Zr1 | 1.33 2.68 1.01 | -0.10 0.07 0.04 | 0.26 0.00 | 2.50 2.24", "Zr2 | -1.19 0.59 1.03 | -0.01 0.05 -0.02 | 0.28 0.00 | 2.50 2.55", "Hf2 | -0.81 2.69 -1.54 | 0.03 0.01 -0.06 | 0.02 0.00 | 2.74 2.73", "Hf3 | -0.86 -2.37 -1.63 | 0.00 0.00 0.01 | 0.00 0.00 | 2.78 2.78", "Zr3 | 1.54 -2.36 1.04 | -0.01 0.01 0.01 | 0.00 0.00 | 2.73 2.73", "O1 | 0.44 -3.60 -0.29 | 0.01 0.02 0.01 | 0.00 0.00 | -1.39 -1.39", "O2 | 0.22 1.38 -2.88 | 0.00 -0.01 -0.01 | 0.00 0.00 | -1.39 -1.39", "O3 | -2.90 -0.60 0.24 | 0.00 0.01 0.00 | 0.00 0.00 | -1.37 -1.38", "O4 | -0.30 3.89 0.11 | 0.28 0.24 -0.35 | 0.03 0.00 | -1.37 -1.40", "O5 | 0.26 1.26 2.42 | 0.01 -0.04 -0.03 | 0.05 0.00 | -1.43 -1.41", "O6 | 2.30 -0.69 0.25 | -0.02 0.01 0.00 | 0.00 0.00 | -1.36 -1.36", "O7 | 3.07 1.67 -0.31 | 0.03 -0.02 -0.04 | 0.00 0.00 | -1.38 -1.37", "O8 | 2.83 6.78 -2.82 | -0.04 -0.02 0.03 | 0.00 0.00 | -1.39 -1.40", "Hf4 | -0.83 2.73 3.53 | 0.01 0.00 -0.07 | 0.11 0.00 | 2.71 2.48", "Hf5 | 1.78 5.40 -1.53 | -0.09 -0.09 0.10 | 0.00 0.00 | 2.78 2.78", "Zr4 | -1.18 5.44 0.98 | 0.03 -0.21 0.11 | 0.02 0.00 | 2.72 2.56", "O9 | -1.75 4.42 2.79 | 0.00 0.06 0.16 | 0.01 0.00 | -1.39 -1.39", "O10 | 0.44 6.48 -0.30 | 0.07 0.11 -0.01 | 0.00 0.00 | -1.38 -1.36", "O11 | 3.06 6.78 -0.28 | 0.03 -0.02 0.02 | 0.00 0.00 | -1.39 -1.38", "O12 | -2.21 6.80 -0.29 | 0.02 -0.05 0.01 | 0.00 0.00 | -1.39 -1.40"]}, "curves_in_HSE06": {"columns": "x | Q in u½Å | the cell's energy in eV above its own minimum, of F_O–N_O(-1) | of F_O–N_O(-2). Brackets mark a point that the curve leaves out, as one charge's electrons are changing their state there or before it, and a dash one that wasn't obtained.", "points": ["-1.16 | -5.65 | 2.590 | –", "-0.87 | -4.25 | 1.408 | –", "-0.60 | -2.93 | 0.626 | (1.159)", "-0.35 | -1.72 | 0.198 | (0.789)", "0.00 | 0.00 | 0.000 | (0.564)", "0.20 | 0.97 | 0.048 | (0.496)", "0.40 | 1.95 | 0.170 | 0.369", "0.60 | 2.92 | 0.352 | 0.203", "0.80 | 3.89 | 0.603 | 0.060", "1.00 | 4.87 | 0.955 | 0.000", "1.32 | 6.40 | 1.831 | 0.219", "1.51 | 7.33 | 2.645 | 0.639", "1.71 | 8.34 | 3.874 | 1.450", "1.90 | 9.26 | 5.469 | 2.668"]}, "host_crystal": {"primitive_cell_Å": ["0.0000 5.0511 0.0000", "-0.0077 0.0000 5.0781", "5.2654 0.0000 -0.0080"], "supercell_matrix": [[-2, 1, -1], [1, -2, -1], [-1, -2, 1]], "nearest_image_Å": 12.5, "means_over_directions_in_r²SCAN": {"optical_permittivity": 4.88, "static_permittivity": 23.6, "mean_longitudinal_optical_phonon_meV": 83}, "masses_of_one_band_and_valley_in_HSE06": {"electron": {"density_of_states": 1.8, "harmonic_mean": 1.8}, "hole": {"density_of_states": 2.5, "harmonic_mean": 1.7}}}, "notes_on_the_results": {"notes_with_values_in_HSE06_unless_they_name_another_method": ["This F_O–N_O(-1) lies 0.15 eV above the lowest that was found at that charge, and so is metastable. The level between the two charges' lowest states is at 5.43 eV from the valence band's edge.", "At the other charge's structure F_O–N_O(-2) has a lower electronic state than the one whose values are given: by 0.16 eV in HSE06 (net spin 2 μB) and 0.19 eV in DD-r²SCAN (net spin 2 μB).", "In HSE06 the relaxation energy of F_O–N_O(-2) is from a calculated point that the curves leave out, where the carrier has partly spread. The extended curve passes above it, at 1.11 eV, since the spreading lowers that point and the extension can overshoot, so the electron's barrier is rough.", "In HSE06 and r²SCAN the curves leave out one or more points at or between the minima, from where the energy or slope breaks from their trend, so barriers beyond that are less sure.", "In HISS an atom moves by over 0.6 Å, so one straight vibration describes the change only roughly.", "In r²SCAN the level lies outside the gap, so one of the two charges would give up its carrier to a band."]}, "run_times": ["HSE06 relaxation and search for lower electronic states in our DFT code, 4 runs (144 atoms): 31 to 50 s each on one H100.", "HSE06 in our DFT code: both charges' relaxations, the points of both curves, and the searches for lower electronic states (144 atoms): 287 s on one H100.", "HSE06 relaxation of the perfect supercell, and band edges in the primitive cell, in our DFT code (144 atoms): 24 s on one H200.", "HSE06 electron–phonon couplings with the band edges in our DFT code (144 atoms): 88 s on one H100.", "DD-r²SCAN in our DFT code: both charges' relaxations, the points of both curves, and the searches for lower electronic states (144 atoms): 430 s on one H100.", "DD-r²SCAN relaxation of the perfect supercell, and band edges in the primitive cell, in our DFT code (144 atoms): 31 s on one H200.", "HISS in our DFT code: both charges' relaxations, the points of both curves, and the searches for lower electronic states (144 atoms): 619 s on one H100.", "HISS relaxation of the perfect supercell, and band edges in the primitive cell, in our DFT code (144 atoms): 34 s on one H200.", "r²SCAN in our DFT code: both charges' relaxations, the points of both curves, and the searches for lower electronic states (144 atoms): 1,178 s on 32 vCPUs (Intel Xeon 6975P-C).", "r²SCAN relaxation of the perfect supercell, and band edges in the primitive cell, in our DFT code (144 atoms): 30 s on 32 vCPUs (AMD EPYC)."]}